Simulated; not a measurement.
{"formula": "BaZn2(AsO4)2", "space_group": "P2_1/c", "property": "point defect", "of": {"defect": "As on Zn's site", "site": ["Zn", "4e", 0.4291, 0.0758, 0.7194]}, "method": {"name": "HSE06 supercell at one k-point, with the atoms held where r²SCAN left them after a search in PBEsol, and corrected for its size", "program": "VASP 6.6.1, with our DFT code for the band gap and the permittivities, and pydefect 0.10.1 for the correction"}, "notes": ["Charges from +3 to +1 were calculated, in a supercell of 104 atoms whose images lie 12.7 Å apart. There, at one mean-value k-point, away from Γ, VASP relaxed twelve defect structures with PBEsol, and then, with r²SCAN, the best at each charge that the defect held. A relaxation stops, often at its first step in the second functional, once it is predicted to gain under 4 meV more in the first or 8 meV in the second, and that gain is counted. One that runs out of steps may have up to 50 meV left. The size correction (after Kumagai and Oba) uses a static permittivity of 7.2 to 7.5 by axis. Of two sites it is on the one that is lowest at a charge of +3, by 0.06 eV in PBEsol. Its other charges were started only there, and on another site its levels may differ.", "Only the nearest neighbours are listed, so longer bonds may be left out.", "The remaining notes are on the crystal's structure and ground state.", "The gap in r²SCAN is typically 20 to 30% too narrow, by our tests."], "caution": "Some of these results are doubtful; see the notes after them.", "values": {"host_band_gap_eV": 5.2, "stable_charges": null, "transition_levels": [{"charges": "+3/+1", "above_valence_band_eV": null, "below_conduction_band_eV": null}, {"charges": "+1/0", "above_valence_band_eV": null, "below_conduction_band_eV": null}]}, "structure": {"cell": {"a": 8.831, "b": 10.027, "c": 9.405, "beta": 91.41}, "sites": [["Ba", "4e", 0.2491, 0.0855, 0.1097], ["Zn", "4e", 0.0804, 0.6857, 0.0568], ["Zn", "4e", 0.4291, 0.0758, 0.7194], ["As", "4e", 0.0598, 0.0861, 0.7431], ["As", "4e", 0.4476, 0.7007, 0.067], ["O", "4e", 0.0093, 0.0638, 0.3076], ["O", "4e", 0.06, 0.1958, 0.6081], ["O", "4e", 0.0547, 0.6308, 0.6226], ["O", "4e", 0.2364, 0.08, 0.8174], ["O", "4e", 0.282, 0.6424, 0.0018], ["O", "4e", 0.4195, 0.1942, 0.5594], ["O", "4e", 0.4383, 0.6381, 0.6206], ["O", "4e", 0.4903, 0.1032, 0.2959]], "relaxed_in": "r²SCAN", "starting_structure": "a measured one from the Crystallography Open Database"}, "ground_state": {"method": "r²SCAN", "program": "our DFT code", "energy_above_hull_meV_per_atom": 0, "magnetic_order": "none"}, "notes_on_the_results": {"notes": ["VASP then ran HSE06 on three of the defect's structures and on the perfect cell, with the atoms held. Those are the states that were stable in r²SCAN or might become so, and the hybrid hasn't tested any other charge. The valence-band top is the perfect cell's highest level, moved by r²SCAN's step from its k-point to the true top, and the gap of 5.2 eV is HSE06's by our DFT code.", "The study in r²SCAN has these doubts. At a charge of +3, but for the move of the valence-band top to HSE06's, holes are bound hardly more deeply than in the perfect crystal, if at all, and may lie on the host. So that charge isn't counted. Whether a charge more positive than +1 is stable isn't known, since that turns on an energy that this method can't give. No charge more negative than +1 was calculated. The defect may rearrange again to take more carriers, so which of those are stable isn't known. The hybrid ran only on its structures, so a level beside a charge of +3 and 0 isn't settled here either.", "As the Fermi level rises through the gap, the defect's charge seems to go from +3 to +1, then 0. (+3/+1) isn't settled, and came out 1.60 eV above the valence-band top and 3.60 eV below the conduction-band bottom. It takes more than one electron at once (negative U), and there the charge +2 lies 0.31 eV higher. (+1/0) is shallow: no supercell had that charge, and a hydrogen-like model with a calculated band mass of 0.44 free-electron masses binds it by roughly 0.11 eV. No negative state was found to be stable in the gap.", "Counting from the valence-band top, the study from r²SCAN's energies, in the same gap, has (+3/+1) at 1.52 eV; (+1/0) shallow, about 0.11 eV from the conduction-band bottom by a hydrogen-like model. Not all of that study's levels are settled.", "At a charge of +3, it has 4 O at 1.71 Å, where Zn had 4 O at 1.92 to 1.98 Å. At a charge of +1, it has 4 O at 1.83 to 2.16 Å, where Zn had 4 O at 1.92 to 1.98 Å, and lies 0.4 Å off the site, and one O atom has moved 0.8 Å off its site.", "No run was made at a charge of 0, so a deeper state there isn't ruled out. No run was made at a negative charge, since the search stops where PBEsol shows no level of the defect's own for more electrons, so such a state isn't ruled out. No search was made for a distortion that traps its electron on the host's atoms, and one so light is taken to stay free.", "HSE06 often makes so wide a gap too narrow, by a few tenths of an eV or, in the widest, by over 2 eV, so levels may lie further from one edge or both than is given, and one just inside the true gap may be missed."], "on_the_method": {"known_error": "This sort of defect wasn't checked systematically, but donors' levels deeper than 0.1 eV were 0.3 eV from measured ones on average, and anion vacancies' 0.5 eV."}}, "run_times": {"this_property": ["Our DFT code, r²SCAN single point (52 atoms, 16 k-points): 13 s on 16 vCPUs (AMD EPYC).", "Our DFT code, HSE06 single point (52 atoms, 8 k-points): 4.2 min on 32 vCPUs (AMD EPYC).", "Our DFT code, r²SCAN single point with band energies (52 atoms, 24 k-points, bands at 4 k-points): 19 s on 16 vCPUs (AMD EPYC).", "Our DFT code, r²SCAN DFPT Γ-point phonons, permittivity and Born charges with their ground state (52 atoms, 16 k-points, further k-points of its own for the field's response): 4.8 min on 16 vCPUs (AMD EPYC).", "pydefect, finite-size charge corrections, 18 runs: 2 to 3 s each on 4 vCPUs (AMD EPYC), summing to 40 s.", "Its runs, timed or not, include those on the perfect crystal, and the semilocal search for the defect's structures."]}}